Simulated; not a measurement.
{"formula": "SnVS3", "space_group": "Pnma", "property": "Bader charges", "method": {"name": "r²SCAN+rVV10, with Bader's analysis of the density", "program": "our DFT code", "known_error": "In our tests on over 100 crystals, our DFT code's and VASP's mean charges of an element differed by 0.01 e in the median, and by about 0.3 e at most, in perchlorates, where our DFT code's match a calculation with all the electrons."}, "notes": ["Sites are numbered by element in the order of the structure's list, and are given only where an element's atoms differ by 0.05 e or more.", "A Bader charge is not an oxidation state: in a salt it's usually smaller, and in an alloy it also counts how the atoms share the space.", "Our own script averages the atoms' charges, and gives any maximum of the density on a bond between two like atoms of a non-metal or metalloid to those atoms.", "Electrons between the atoms, as in an electride, count as an atom's unless the density has a maximum there.", "The values leave out spin–orbit coupling.", "The remaining notes are on the crystal's structure and ground state.", "Without a U, r²SCAN+rVV10 can turn an insulating sulfide or selenide with moments into a metal, as r²SCAN did GaV₄S₈ in our tests, though most such metals had no gap in HSE06 either.", "r²SCAN+rVV10 can give a metal moments that are too large, or that the real one lacks, and can choose the wrong order."], "structure": {"cell": {"a": 8.552, "b": 3.621, "c": 13.01}, "sites": [["Sn", "4c", 0.0292, 0.25, 0.1599], ["V", "4c", 0.1471, 0.25, 0.5366], ["S", "4c", 0.0045, 0.25, 0.3885], ["S", "4c", 0.1812, 0.25, 0.9832], ["S", "4c", 0.2728, 0.25, 0.7055]], "relaxed_in": "r²SCAN+rVV10", "starting_structure": "a calculated one from the Alexandria database"}, "values": {"mean_charges_e": {"Sn": 1.21, "V": 1.56, "S": -0.92}, "charges_of_unlike_sites_e": {"S1": -0.92, "S2": -0.95, "S3": -0.9}, "mean_basin_volumes_Å3": {"Sn": 20.5, "V": 9.3, "S": 23.6}}, "ground_state": {"method": "r²SCAN+rVV10", "program": "our DFT code", "energy_above_hull_meV_per_atom": 92, "magnetic_order": "ferromagnetic"}, "run_times": {"this_property": ["Our DFT code, r²SCAN+rVV10 single point with Bader charges (20 atoms, 216 k-points, spin-polarised): 81 s on 16 vCPUs (AMD EPYC)."]}}